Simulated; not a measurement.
{"formula": "Hf2ON2", "space_group": "P1", "property": "band gap", "method": {"name": "HSE06, without phonons or spin–orbit coupling, but for the values that name the coupling", "program": "dft", "known_error": "In our tests on 150 semiconductors to which it gave 1 to 4 eV, HSE06 missed the measured gap by 0.3 eV on average, and was up to about 1 eV too narrow in ionic ones."}, "notes": ["HSE06's band edges were sought on its k-mesh, at points where the ground state's bands lie at or near their edges, and where its own levels pointed to a narrower gap. So a place that symmetry doesn't fix is usually taken from those bands, and is only rough.", "The change that spin–orbit coupling makes to the gap is from HSE06 made self-consistent with it.", "Coordinates of k are in the reciprocal axes of the conventional cell."], "caution": "The crystal's structure or ground state is in some doubt; see the notes after the results.", "values": {"band_gap_eV": 3.13, "gap_type": "indirect", "valence_top_at": "near k = (0.2, 0.27, −0.27)", "conduction_bottom_at": "Γ", "least_direct_gap_eV": 3.18, "least_direct_gap_at": "Γ", "band_gap_with_spin_orbit_eV": 3.12, "least_direct_gap_with_spin_orbit_eV": 3.18}, "structure": {"cell": {"a": 8.679, "b": 8.693, "c": 8.723, "alpha": 109.59, "beta": 109.35, "gamma": 109.24}, "sites": [["Hf", "1a", 0, 0, 0], ["Hf", "1a", 0.0007, 0.4929, 0.5007], ["Hf", "1a", 0.0422, 0.7171, 0.2503], ["Hf", "1a", 0.2204, 0.188, 0.4653], ["Hf", "1a", 0.2504, 0.4767, 0.228], ["Hf", "1a", 0.2499, 0.9562, 0.7151], ["Hf", "1a", 0.2829, 0.7525, 0.9648], ["Hf", "1a", 0.4569, 0.2111, 0.1821], ["Hf", "1a", 0.4928, 0.9332, 0.4318], ["Hf", "1a", 0.4974, 0.4402, 0.9232], ["Hf", "1a", 0.5357, 0.7182, 0.7518], ["Hf", "1a", 0.7124, 0.6801, 0.4741], ["Hf", "1a", 0.7393, 0.9707, 0.2098], ["Hf", "1a", 0.7482, 0.4631, 0.7028], ["Hf", "1a", 0.784, 0.2472, 0.9653], ["Hf", "1a", 0.9621, 0.2234, 0.6799], ["O", "1a", 0.0249, 0.227, 0.942], ["O", "1a", 0.2169, 0.2108, 0.7414], ["O", "1a", 0.4831, 0.4719, 0.176], ["O", "1a", 0.5214, 0.1984, 0.9506], ["O", "1a", 0.7646, 0.9284, 0.452], ["O", "1a", 0.7784, 0.5162, 0.9937], ["O", "1a", 0.9698, 0.9106, 0.193], ["O", "1a", 0.9775, 0.7495, 0.483], ["N", "1a", 0.007, 0.4568, 0.247], ["N", "1a", 0.0215, 0.4979, 0.7625], ["N", "1a", 0.2052, 0.9592, 0.9395], ["N", "1a", 0.2321, 0.6912, 0.1672], ["N", "1a", 0.2574, 0.2376, 0.2597], ["N", "1a", 0.2822, 0.7285, 0.6997], ["N", "1a", 0.2874, 0.9777, 0.4871], ["N", "1a", 0.4754, 0.4303, 0.6729], ["N", "1a", 0.4776, 0.7033, 0.4839], ["N", "1a", 0.5142, 0.6952, 0.9944], ["N", "1a", 0.5246, 0.0161, 0.2318], ["N", "1a", 0.707, 0.1922, 0.6863], ["N", "1a", 0.7158, 0.4254, 0.4412], ["N", "1a", 0.7399, 0.0072, 0.9816], ["N", "1a", 0.7973, 0.7402, 0.7496], ["N", "1a", 0.9897, 0.2338, 0.4456]], "relaxed_in": "r²SCAN", "starting_structure": "a calculated one from the Materials Project"}, "ground_state": {"method": "r²SCAN", "program": "dft", "energy_above_hull_meV_per_atom": 6, "band_gap_eV": 2.4, "band_gap_with_spin_orbit_eV": 2.39, "magnetic_order": "none"}, "notes_on_the_results": {"notes": ["At their nearest, the two edges' k-points lie 0.29 Å⁻¹ apart.", "The remaining notes are on the crystal's structure and ground state.", "The crystal lies 6 meV per atom above another structure of this formula, one from the Materials Project in space group P1 too but with its atoms arranged differently."]}, "run_times": {"this_property": ["HSE06 single point with band energies (40 atoms, 3×3×3 k-mesh, bands at 8 k-points): 2.8 min on 32 vCPUs (Intel Xeon).", "HSE06 single point with band energies (40 atoms, 8 k-points, bands at 1 k-point): 66 s on 16 vCPUs (Intel Xeon).", "HSE06+SOC single point with band energies (40 atoms, 8 k-points, bands at 1 k-point): 7.3 min on 32 vCPUs (Intel Xeon).", "Together these used 5.7 vCPU-hours."]}}